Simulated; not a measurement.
{"formula": "HfTiAl6", "space_group": "P4/mmm", "property": "plasma frequency and Fermi velocity", "method": {"name": "r²SCAN", "program": "The DFT code and BoltzTraP2 26.3.1", "known_error": "In our tests on 28 metals, its plasma frequencies missed the measured ones by 13% in the median and were mostly too high, most of all in the magnets Fe and FeSn, at 1.7 and 2.6 times the measured."}, "notes": ["BoltzTraP2 interpolated the bands from 369 irreducible k-points. The sums over the Fermi surface are at 300 K, without spin–orbit coupling. The plasma frequency is Drude's, unscreened. All electrons are taken to have one mean free path λ, which isn't calculated. Correlations that make electrons heavier are left out."], "values": {"plasma_frequency_eV": 6.25, "rms_fermi_velocity_1e5_m_per_s": 7.26, "resistivity_times_mean_free_path_1e-16_ohm_m2": 9.73, "lowest_plasma_frequency_eV": 6.23, "highest_plasma_frequency_eV": 6.29, "resistivity_times_mean_free_path_along_best_axis_1e-16_ohm_m2": 9.73, "resistivity_times_mean_free_path_along_worst_axis_1e-16_ohm_m2": 9.75}, "structure": {"cell": {"a": 4.011, "c": 8.012}, "sites": [["Hf", "1a", 0, 0, 0], ["Ti", "1b", 0, 0, 0.5], ["Al", "1c", 0.5, 0.5, 0], ["Al", "1d", 0.5, 0.5, 0.5], ["Al", "4i", 0, 0.5, 0.2567]], "relaxed_in": "r²SCAN", "starting_structure": "a calculated one from the Alexandria database"}, "ground_state": {"method": "r²SCAN", "program": "dft", "energy_above_hull_meV_per_atom": 34, "magnetic_order": "none"}, "notes_on_the_results": {"notes": ["The plasma frequency is 6.23 eV in the ab plane and 6.29 along c, with a root mean square of 6.25. On their own k-mesh, these sums have 0.46 states per eV and atom at the Fermi level.", "The resistivity times λ is 9.73 × 10⁻¹⁶ Ω m² in the ab plane and 9.75 along c, with a harmonic mean of 9.73."]}, "run_times": {"this_property": ["r²SCAN single point with band energies, 2 runs (8 atoms, 384 k-points): 11 s (bands at 160 k-points) and 12 s (bands at 65 k-points) on 4 vCPUs (AMD EPYC).", "r²SCAN single point with band energies, 3 runs (8 atoms, 384 k-points): from 7 s (bands at 369 k-points) to 8 s (bands at 320 k-points) on 16 vCPUs (AMD EPYC), summing to 22 s.", "BoltzTraP2, band interpolation and Boltzmann transport, 3 runs (8 atoms, 6 bands): from 12 s (65 irreducible k-points) to 14 s (369 irreducible k-points) on 4 vCPUs (AMD EPYC), summing to 38 s.", "Together these used 9.9 vCPU-minutes."]}}